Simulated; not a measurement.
{"formula": "CuZn7", "space_group": "P-6m2", "property": "plasma frequency and Fermi velocity", "method": {"name": "r²SCAN", "program": "The DFT code and BoltzTraP2 26.3.1", "known_error": "In our tests on 28 metals, its plasma frequencies missed the measured ones by 13% in the median and were mostly too high, most of all in the magnets Fe and FeSn, at 1.7 and 2.6 times the measured."}, "notes": ["BoltzTraP2 interpolated the bands from 2376 irreducible k-points. The sums over the Fermi surface are at 300 K, without spin–orbit coupling. The plasma frequency is Drude's, unscreened. All electrons are taken to have one mean free path λ, which isn't calculated. Correlations that make electrons heavier are left out."], "structure": {"cell": {"a": 5.458, "c": 4.205}, "sites": [["Cu", "1a", 0, 0, 0], ["Zn", "1d", "1/3", "2/3", 0.5], ["Zn", "3j", 0.5004, 0.4996, 0], ["Zn", "3k", 0.8371, 0.1629, 0.5]], "relaxed_in": "r²SCAN", "starting_structure": "a calculated one from the Alexandria database"}, "values": {"plasma_frequency_eV": 7.76, "rms_fermi_velocity_1e5_m_per_s": 14.0, "resistivity_times_mean_free_path_1e-16_ohm_m2": 11.9, "lowest_plasma_frequency_eV": 7.69, "highest_plasma_frequency_eV": 7.88, "resistivity_times_mean_free_path_along_best_axis_1e-16_ohm_m2": 11.6, "resistivity_times_mean_free_path_along_worst_axis_1e-16_ohm_m2": 12.1}, "ground_state": {"method": "r²SCAN", "program": "dft", "energy_above_hull_meV_per_atom": 2, "magnetic_order": "none"}, "notes_on_the_results": {"notes": ["The plasma frequency is 7.69 eV in the ab plane and 7.88 along c, with a root mean square of 7.76. On their own k-mesh, these sums have 0.16 states per eV and atom at the Fermi level.", "The resistivity times λ is 12.1 × 10⁻¹⁶ Ω m² in the ab plane and 11.6 along c, with a harmonic mean of 11.9."]}, "run_times": {"this_property": ["r²SCAN single point with band energies, 2 runs (8 atoms, 490 k-points): 15 s (bands at 72 k-points) and 23 s (bands at 171 k-points) on 4 vCPUs (AMD EPYC).", "r²SCAN single point with band energies, 8 runs (8 atoms, 490 k-points): from 13 s (bands at 320 k-points) to 27 s (bands at 1,188 k-points) on 16 vCPUs (AMD EPYC), summing to 2.4 min.", "BoltzTraP2, band interpolation and Boltzmann transport, 5 runs (8 atoms): from 14 s (9 bands, 396 irreducible k-points) to 73 s (9 bands, 2,376 irreducible k-points) on 4 vCPUs (AMD EPYC), summing to 2.5 min.", "Together these used 51 vCPU-minutes."]}}